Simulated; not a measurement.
{"formula": "H3PO4", "space_group": "P2_1/c", "property": "relaxed structure and ground state", "method": {"name": "PBE+D3", "program": "dft", "in_general": "The crystal is relaxed with density functional theory in a plane-wave PAW code, using PBE+D3, with spin. That is PBE, a GGA functional, with the D3(BJ) correction for dispersion forces. DFT starts from a learned potential's guess (PET-MAD or PET-OMat) where that lies near the starting structure, and from the starting structure too where the guess goes far. A few collinear magnetic orders are tried wherever a moment survives, and the relaxation keeps the starting symmetry unless such an order lowers it. All this is at 0 K, for perfectly ordered crystals, without zero-point energy, spin–orbit coupling or a Hubbard U."}, "structure": {"cell": {"a": 5.826, "b": 4.78, "c": 11.673, "beta": 95.85}, "sites": [["H", "4e", 0.0151, 0.1364, 0.3221], ["H", "4e", 0.2214, 0.0719, 0.9445], ["H", "4e", 0.3681, 0.0048, 0.6711], ["P", "4e", 0.2906, 0.685, 0.8574], ["O", "4e", 0.1726, 0.1079, 0.3702], ["O", "4e", 0.2189, 0.6852, 0.2403], ["O", "4e", 0.2218, 0.6322, 0.4604], ["O", "4e", 0.444, 0.1408, 0.6189]], "relaxed_in": "PBE+D3", "starting_structure": "a calculated one from the Materials Project", "before_relaxation": {"space_group": "P2_1/c", "cell": {"a": 5.748, "b": 4.732, "c": 11.495, "beta": 95.8}, "sites": [["H", "4e", 0.0158, 0.1349, 0.3232], ["H", "4e", 0.2243, 0.0757, 0.9522], ["H", "4e", 0.3652, 0.0075, 0.6711], ["P", "4e", 0.2914, 0.6886, 0.8609], ["O", "4e", 0.1715, 0.1027, 0.3732], ["O", "4e", 0.2171, 0.6781, 0.2443], ["O", "4e", 0.2274, 0.6299, 0.4655], ["O", "4e", 0.4427, 0.1413, 0.618]]}}, "values": {"volume_Å3_per_atom": 10.1, "density_g_per_cm3": 2.01, "formation_energy_eV_per_atom": -1.552, "band_gap_eV": 6.01, "least_direct_gap_eV": 6.01, "magnetic_order": "none"}, "notes_on_the_results": {"notes": ["Relaxed H₃PO₄: space group P2_1/c, 32 atoms in the primitive cell, 10.10 Å³ per atom, 2.01 g/cm³", "Neighbours: H1 has 1 O at 1.03 Å, and faces 1 O at 1.50 Å (O–H···O 176°). H2 has 1 O at 0.99 Å, and faces 1 O at 1.77 Å (O–H···O 160°). H3 has 1 O at 1.02 Å, and faces 1 O at 1.54 Å (O–H···O 171°). P has 4 O (1 at 1.52, 1 at 1.56 and 2 at 1.57 Å). O1, O3 and O4 have 1 H at 0.99 to 1.03 Å and 1 P at 1.56 to 1.57 Å. O2 has 2 H at 1.50 and 1.54 Å on other atoms and 1 P at 1.52 Å.", "The strongest bonds, judged by their lengths, form separate H₃PO₄ groups, and the shortest contact between those is H–O at 1.50 Å. Between atoms other than H it is O–O at 2.53 Å.", "Formation energy: −1.552 eV per atom, from H₂ molecules, black P (space group Cmce; measured enthalpies usually start from red P or else from white P, which lies higher) and O₂ molecules.", "Magnetism: no moments survive from a start with parallel spins.", "Band gap (PBE+D3): 6.01 eV, direct, at Γ."]}, "run_times": {"this_calculation": ["The learned potential PET-MAD, first guess at the structure, which DFT may not use (32 atoms): 15 s on 4 vCPUs (Intel Xeon).", "PBE+D3 single point (32 atoms, 32 k-points, spin-polarised): 34 s on 4 vCPUs (Intel Xeon).", "PBE+D3 relaxation, 2 runs (32 atoms): 6 s (120 k-points, 2 steps) and 10 s (32 k-points, 11 steps) on 16 vCPUs (AMD EPYC).", "PBE+D3 single point with band energies (32 atoms, 32 k-points, bands at 88 k-points): 7 s on 16 vCPUs (Intel Xeon).", "PBE+D3 single point with band energies (32 atoms, 32 k-points, bands at 5 k-points): 19 s on 4 vCPUs (Intel Xeon).", "s-dftd3, D3 dispersion energies at several volumes (32 atoms): 1 s on 4 vCPUs (Intel Xeon).", "Together these used 11 vCPU-minutes."]}}